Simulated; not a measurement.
{"formula": "Zn4MnTe5", "space_group": "I-4", "property": "orbital make-up of the electronic states", "method": {"name": "r²SCAN+rVV10, with Löwdin's projections of the states", "program": "our DFT code", "known_error": "In our tests on 61 crystals, our DFT code and VASP agreed within 0.05 eV on a centre and 1 point on a share nine times in ten, but another choice of orbitals often changes a share by 10 to 60% of itself, and typically moves a centre by 0.1 eV, or by 0.3 for an early metal's d and 0.7 for a metal's p."}, "notes": ["Our DFT code projects the states on free atoms' orbitals, made orthogonal by Löwdin's method, and our own script averages over energy, so counts and shares are approximate.", "A shell's centre is the mean energy of the middle 80% of its filled states, over all its element's atoms, and its marks are the means around their 10% and 90% points. Its count includes its share of the bonds, so a formally empty shell has one too.", "In our tests against measurement (in arXiv:1505.05245 and arXiv:2007.11150), r²SCAN put the d states of Zn and Cd 1.6 to 3.2 eV too high.", "Energies are from the valence-band top, and states are counted down to −12 eV, or −17 for Zn 3d, Te 5s and Te 5p. A shell may have gaps between its marks, so its centre is a mean and needn't be a level. Weight in a distant band can pull a mark far out, and the centre too.", "The shares of the highest filled and the lowest empty state are means over any states that are degenerate with them. Those within 0.3 eV can differ, since a flatter band nearby can outweigh that state.", "The rest of the states lies in shells that aren't named, such as most elements' outer s, or in no orbital, as between the atoms. Most metals' empty p shells aren't projected on, so their neighbours' counts and shares take in part of that weight.", "These states are calculated without spin–orbit coupling, which would split Te 5p.", "The remaining notes are on the crystal's structure and ground state.", "Without a U, the gap in r²SCAN+rVV10 of a compound with moments on an open d shell can be several times too narrow.", "With spin–orbit coupling a gap in r²SCAN+rVV10 is usually too narrow, so it needn't be nearer the real one than the gap without.", "r²SCAN+rVV10 can choose the wrong magnetic order, or give one to a crystal that really has none."], "caution": "The crystal's structure or ground state is in some doubt; see the notes after the results.", "structure": {"cell": {"a": 9.679, "c": 6.128}, "sites": [["Zn", "8g", 0.0999, 0.3022, 0.5005], ["Mn", "2a", 0, 0, 0], ["Te", "2c", 0, 0.5, 0.25], ["Te", "8g", 0.1025, 0.7964, 0.7428]], "relaxed_in": "r²SCAN+rVV10", "starting_structure": "a calculated one, made by putting other elements into a structure from the Materials Project or the Crystallography Open Database and relaxing it with the learned potential PET-OMat"}, "values": {"filled_shells": {"Zn 3d": {"electrons_per_atom": 10.0, "centre_eV": -6.86, "lower_mark_eV": -7.0, "upper_mark_eV": -6.7}, "Mn 3d": {"electrons_per_atom": 5.4, "centre_eV": -3.05, "lower_mark_eV": -3.9, "upper_mark_eV": -1.3}, "Te 5s": {"electrons_per_atom": 1.9, "centre_eV": -11.09, "lower_mark_eV": -11.6, "upper_mark_eV": -8.2}, "Te 5p": {"electrons_per_atom": 5.0, "centre_eV": -2.4, "lower_mark_eV": -5.0, "upper_mark_eV": -0.8}}, "shares_within_0.3_eV_of_the_valence_band_top_percent": {"Te 5p": 83, "Mn 3d": 10, "Zn 3d": 3, "the rest": 4}, "shares_within_0.3_eV_of_the_conduction_band_bottom_percent": {"Mn 3d": 66, "Te 5p": 7, "Te 5s": 1, "the rest": 25}, "shares_of_the_highest_filled_state_percent": {"Te 5p": 82, "Mn 3d": 11, "Zn 3d": 3, "the rest": 3}, "shares_of_the_lowest_empty_state_percent": {"Mn 3d": 56, "Te 5p": 12, "the rest": 31}}, "ground_state": {"method": "r²SCAN+rVV10", "program": "our DFT code", "energy_above_hull_meV_per_atom": 13, "magnetic_order": "antiferromagnetic"}, "notes_on_the_results": {"notes": ["The remaining notes are on the crystal's structure and ground state.", "The ground state's band edges weren't searched for again with spin–orbit coupling, so its gap with that may be too wide."]}, "run_times": {"this_property": ["Our DFT code, r²SCAN+rVV10 single point with density of states (20 atoms, 36 k-points, 324-point k-mesh for the density of states, spin-polarised): 2.0 min on 16 vCPUs (AMD EPYC)."]}}